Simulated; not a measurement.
{"formula": "La2MgAu3Al4", "space_group": "P-4m2", "property": "plasma frequency and Fermi velocity", "method": {"name": "r²SCAN", "program": "The DFT code and BoltzTraP2 26.3.1", "known_error": "In our tests on 28 metals, its plasma frequencies missed the measured ones by 13% in the median and were mostly too high, most of all in the magnets Fe and FeSn, at 1.7 and 2.6 times the measured."}, "notes": ["BoltzTraP2 interpolated the bands from 252 irreducible k-points. The sums over the Fermi surface are at 300 K, without spin–orbit coupling. The plasma frequency is Drude's, unscreened. All electrons are taken to have one mean free path λ, which isn't calculated. Correlations that make electrons heavier are left out."], "values": {"plasma_frequency_eV": 4.6, "rms_fermi_velocity_1e5_m_per_s": 6.07, "resistivity_times_mean_free_path_1e-16_ohm_m2": 14.8, "lowest_plasma_frequency_eV": 3.62, "highest_plasma_frequency_eV": 5.01, "resistivity_times_mean_free_path_along_best_axis_1e-16_ohm_m2": 12.7, "resistivity_times_mean_free_path_along_worst_axis_1e-16_ohm_m2": 22.4}, "structure": {"cell": {"a": 4.405, "c": 10.966}, "sites": [["La", "2g", 0, 0.5, 0.2561], ["Mg", "1a", 0, 0, 0], ["Au", "1b", 0.5, 0.5, 0], ["Au", "2g", 0, 0.5, 0.6252], ["Al", "1c", 0.5, 0.5, 0.5], ["Al", "1d", 0, 0, 0.5], ["Al", "2g", 0, 0.5, 0.8558]], "relaxed_in": "r²SCAN", "starting_structure": "a calculated one from the Alexandria database"}, "ground_state": {"method": "r²SCAN", "program": "dft", "energy_above_hull_meV_per_atom": 20, "magnetic_order": "none"}, "notes_on_the_results": {"notes": ["The plasma frequency is 5.01 eV in the ab plane and 3.62 along c, with a root mean square of 4.60. On their own k-mesh, these sums have 0.47 states per eV and atom at the Fermi level.", "The resistivity times λ is 12.7 × 10⁻¹⁶ Ω m² in the ab plane and 22.4 along c, with a harmonic mean of 14.8."]}, "run_times": {"this_property": ["r²SCAN single point with band energies (10 atoms, 200 k-points, bands at 50 k-points): 25 s on 4 vCPUs (AMD EPYC).", "r²SCAN single point with band energies, 4 runs (10 atoms, 200 k-points): from 13 s (bands at 105 k-points) to 27 s (bands at 320 k-points) on 16 vCPUs (AMD EPYC), summing to 86 s.", "BoltzTraP2, band interpolation and Boltzmann transport, 3 runs (10 atoms, 7 bands): from 6 s (50 irreducible k-points) to 7 s (252 irreducible k-points) on 4 vCPUs (AMD EPYC), summing to 19 s.", "Together these used 26 vCPU-minutes."]}}